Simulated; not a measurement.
{"property": "XPS core-level shifts at a defect", "host": "α-quartz SiO₂", "formula": "SiO2", "space_group": "P3_221", "defect": "B on a site of Si next to Zr on a site of Si", "symbol": "B_Si–Zr_Si(-1)", "charge": -1, "series": ["Core-level shifts of B in α-quartz SiO₂", "Core-level shifts of Zr in α-quartz SiO₂", "Core-level shifts of the host's atoms around a guest on a site of Si next to Zr on a site of Si in α-quartz SiO₂"], "method": "Every value is calculated by DFT, and not measured, in the plane-wave PAW program VASP 6.6.1. The cell has 144 sites, on a lattice from r²SCAN in our DFT code, with one mean-value k-point, a cutoff of 410 eV and the PAW files B_GW, O, Si_GW and Zr_sv. The start is the lowest state of this charge in an earlier search of many sites, shapes and spins, in r²SCAN and HSE06. Its relaxation is in the meta-GGA r²SCAN, as a closed shell. That state's bonds, charges and core levels are used to choose at most three atoms, within 5.5 Å of the defect. On that structure, r²SCAN, the screened hybrid HSE06 and the GGA PBEsol give each one's binding energy as the difference of two total energies (ΔSCF), without and with a whole core hole. Its electron leaves the cell, the valence electrons relax, and the atoms and the other core electrons are held. The hole has no spin, and there is no spin–orbit coupling. Such an energy holds a constant of the PAW file, so only its shift is given, from a reference in the same supercell. Our own code aligns each cell with the perfect one by its far atoms' core levels, and takes out the potential of a charged defect's images, as Kumagai and Oba's point charges (Phys. Rev. B 89, 195205) in the crystal's calculated static permittivity. Bader charges are from critic2, with the smooth valence density summed in the whole density's basins, so they can differ from all-electron ones. The warm-ups start from neutral atoms' density, which in a charged cell draws a harmless warning from VASP's mixer (BRMIX).", "definitions": "A positive shift is to a higher binding energy. It's that between two peaks of one sample, with one Fermi level, in the limit of few defects. A defect that moves the Fermi level also moves all the peaks together, which isn't counted. A charged defect's own potential is counted, with no screening by free carriers or by a nearby defect of the other sign. The initial-state part is from the Kohn–Sham core level in the ground state, and the screening part is the rest, which is negative where the electrons screen the hole better than at the reference. The final state is the one that an SCF with a closed shell reached, and there are no satellites, widths or intensities. Few atoms lie beside a dilute defect, so a shift doesn't show that its peak could be seen. A small v is a vacancy.", "lab_check": "This method missed its lab check, whose mark was a mean miss of 25%. On 36 shifts of a host's atom with one or two known bonds changed, r²SCAN's mean miss was 0.63 eV, or 56% of the measured shifts' mean size (59% in HSE06 and 52% in PBEsol). Of the 34 that were measured at 0.3 eV or more, it gave 33 the right sign and 1 almost no shift, but it gave the smaller shift of Si–H in silicon the wrong sign. All are lines of O, C, Si, Ge or As, so no metal's line was checked, and none was measured at a lone defect in a bulk crystal. They are of the same bond at a surface, at an interface or in a film, where its strain, screening and charge differ. Our shift was too large in 13 of the 14 where our defect was charged (mostly O–H), and too small in 15 of the 22 where it was neutral. On 6 shifts between two forms of a guest, mostly in heavily doped or implanted samples, r²SCAN's mean miss was 2.55 eV (89%), with every sign right. Most of that miss is from two shifts in SiO₂ between forms of opposite charge, which it made about 2.5 times too large.", "known_error": "In our tests in r²SCAN, a cell about twice as large moved 35 shifts at 16 charged defects by a mean 0.02 eV (1.5% of their mean size) and at most 0.08, and 12 shifts at 6 neutral ones by a mean 0.04 eV (6%) and at most 0.15, at a deep defect in silicon. A cutoff of 600 eV with harder PAW files for the light elements moved 20 shifts by a mean 0.01 eV (0.7%). Like atoms' core levels in the perfect cells differ by up to 0.04 eV, and mostly by under 0.01, so a shift of under 0.1 eV means little. Searching 61 defects again, with three times the random moves, found a lower state at 7 of their 183 stable charges (4%).", "notes": ["In our test on one pair of gas molecules, the frozen core of this PAW file for B made the B 1s shift 7% larger than all-electron ΔSCF's in PySCF."], "lines": [{"line": "B 1s", "atom": "B1", "which": "the defect's own B", "neighbours_in_r²SCAN": "4 O at 1.46 to 1.49 Å", "Bader_charge_in_r²SCAN_e": 2.41, "against": "the line of B_Si(-1) in the same crystal", "shift_eV": {"r²SCAN": -0.37, "HSE06": -0.38, "PBEsol": -0.35}, "agreement_between_methods": "The three methods agree on the sign. They span 0.03 eV, or 8% of their mean size.", "parts_in_r²SCAN_eV": {"initial_state": -0.19, "screening": -0.18}, "alignment_and_images_included_in_r²SCAN_eV": 0.09, "reference_sites_in_r²SCAN": [{"neighbours": "4 O at 1.47 to 1.48 Å", "Bader_charge_e": 2.43}]}, {"line": "Zr 3d", "atom": "Zr2", "which": "the defect's own Zr", "neighbours_in_r²SCAN": "4 O at 1.89 to 1.97 Å", "Bader_charge_in_r²SCAN_e": 2.61, "against": "the line of Zr_Si(0) in the same crystal", "shift_eV": {"r²SCAN": -1.2, "HSE06": -1.2, "PBEsol": -1.18}, "agreement_between_methods": "The three methods agree on the sign. They span 0.02 eV, or 2% of their mean size.", "parts_in_r²SCAN_eV": {"initial_state": -1.15, "screening": -0.05}, "alignment_and_images_included_in_r²SCAN_eV": -0.77, "reference_sites_in_r²SCAN": [{"neighbours": "4 O at 1.93 to 1.94 Å", "Bader_charge_e": 2.63}]}, {"line": "O 1s", "atom": "O3", "which": "the O whose bonds the defect changes most, or one of several such, which is on or near a site of its own, 1.5 Å from the nearest part of the defect", "neighbours_in_r²SCAN": "1 B at 1.46 Å and 1 Zr at 1.89 Å", "Bader_charge_in_r²SCAN_e": -1.38, "against": "the line of O in the perfect crystal", "shift_eV": {"r²SCAN": -3.02, "HSE06": -3.02, "PBEsol": -2.89}, "agreement_between_methods": "The three methods agree on the sign. They span 0.13 eV, or 4% of their mean size.", "parts_in_r²SCAN_eV": {"initial_state": -2.15, "screening": -0.87}, "alignment_and_images_included_in_r²SCAN_eV": -0.71, "reference_sites_in_r²SCAN": [{"neighbours": "2 Si at 1.61 to 1.62 Å", "Bader_charge_e": -1.62}]}], "structure_in_r²SCAN": {"shape": "One B lies on a 4-fold site of Si, with 4 O at 1.46 to 1.49 Å. One Zr lies 0.32 Å from a 4-fold site of Si, with 4 O at 1.89 to 1.97 Å. Those two atoms are 3.05 Å apart.", "largest_force_eV_per_Å": 0.03, "triplet_above_the_closed_shell_at_this_structure_and_k_point_eV": 6.15, "nearest_and_most_shifted_atoms": {"columns": "atom, x, y and z (Å from the defect's middle), Bader charge (e), and initial-state shift (eV; B 1s, O 1s, Si 2p and Zr 3d) from its own site in the perfect crystal, or for one of the defect's own atoms from its reference", "rows": ["B1 -0.438 1.159 0.888 +2.41 -0.19", "Zr2 0.438 -1.159 -0.887 +2.61 -1.15", "O3 -0.679 0.196 -0.182 -1.38 -2.15", "O4 -1.173 0.748 2.087 -1.60 -1.95", "O5 -0.863 2.473 0.386 -1.59 -1.92", "O6 1.010 1.160 1.238 -1.60 -1.84", "O7 1.670 -1.925 0.432 -1.47 -1.35", "O8 -0.616 -2.600 -1.709 -1.47 -1.29", "O9 1.625 -0.606 -2.359 -1.47 -1.36", "Si10 -1.703 2.940 -0.890 +3.22 -1.12", "Si11 -2.676 0.823 2.580 +3.22 -1.22", "Si12 1.959 0.766 2.460 +3.22 -1.10", "O13 -3.696 1.273 1.396 -1.62 -0.87", "Si14 2.174 0.783 -2.919 +3.22 -1.04", "Si15 -0.432 -3.658 -2.898 +3.22 -0.87", "Si16 2.216 -3.347 0.895 +3.22 -0.96"]}, "references": {"B_Si(-1)": "One B lies on a 4-fold site of Si, with 4 O at 1.47 to 1.48 Å.", "Zr_Si(0)": "One Zr lies on a 4-fold site of Si, with 4 O at 1.93 to 1.94 Å."}, "primitive_cell_Å": ["4.9192 0.0000 0.0000", "-2.4596 4.2602 0.0000", "0.0000 0.0000 5.4160"], "supercell_matrix": [[-2, 1, 0], [-2, -3, 0], [2, 1, 2]], "nearest_image_Å": 13}, "run_times": ["r²SCAN relaxation in VASP, with core levels and a triplet's single point, 2 runs (144 atoms): 822 to 1,239 s each on 16 vCPUs (AMD EPYC, Intel Xeon).", "r²SCAN relaxation of the perfect cell in VASP, with core levels and Bader charges (144 atoms): 271 s on 16 vCPUs (Intel Xeon).", "r²SCAN relaxation in VASP, with core levels, a triplet's single point and Bader charges (144 atoms): 1,064 s on 16 vCPUs (AMD EPYC).", "r²SCAN single point in VASP, and its Bader charges in critic2, 4 runs (144 atoms): 190 to 202 s each on 16 vCPUs (AMD EPYC, Intel Xeon).", "r²SCAN single points without a core hole and with each, in VASP, from a semilocal warm-up, 4 runs (144 atoms): 248 to 725 s each on 16 vCPUs (AMD EPYC, Intel Xeon).", "HSE06 single point without a core hole, in VASP, from a semilocal warm-up, 4 runs (144 atoms): 608 to 883 s each on 16 vCPUs (AMD EPYC).", "HSE06 single point with a core hole, in VASP, from a semilocal warm-up, 6 runs (144 atoms): 574 to 1,044 s each on 16 vCPUs (AMD EPYC, Intel Xeon).", "PBEsol single points without a core hole and with each, in VASP, from a semilocal warm-up, 4 runs (144 atoms): 157 to 474 s each on 16 vCPUs (AMD EPYC).", "PBEsol single point without a core hole, in VASP, from a semilocal warm-up (144 atoms): 74 s on 16 vCPUs (Intel Xeon)."]}